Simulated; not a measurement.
{"formula": "CoNiIr4", "space_group": "Cmc2_1", "property": "Bader charges", "method": {"name": "r²SCAN, with Bader's analysis of the density", "program": "our DFT code", "known_error": "In our tests on over 100 crystals, our DFT code's and VASP's mean charges of an element differed by 0.01 e in the median, and by about 0.3 e at most, in perchlorates, where our DFT code's match a calculation with all the electrons."}, "notes": ["A Bader charge is not an oxidation state: in a salt it's usually smaller, and in an alloy it also counts how the atoms share the space.", "Our own script averages the atoms' charges, and gives any maximum of the density on a bond between two like atoms of a non-metal or metalloid to those atoms.", "Electrons between the atoms, as in an electride, count as an atom's unless the density has a maximum there.", "The values leave out spin–orbit coupling.", "The remaining notes are on the crystal's structure and ground state.", "r²SCAN puts the magnetic metals Cr, Fe and Co too low in energy beside many of their compounds, so one that has been made can seem unstable, most of all where that element is among its competing phases.", "r²SCAN can give a metal moments that are too large, or that the real one lacks, and can choose the wrong order."], "values": {"mean_charges_e": {"Co": 0.51, "Ni": 0.25, "Ir": -0.19}, "mean_basin_volumes_Å3": {"Co": 9.6, "Ni": 9.9, "Ir": 14.9}}, "structure": {"cell": {"a": 3.75, "b": 11.136, "c": 7.573}, "sites": [["Co", "4a", 0, 0.1653, 0], ["Ni", "4a", 0, 0.3342, 0.2497], ["Ir", "4a", 0, 0.0009, 0.7498], ["Ir", "4a", 0, 0.1712, 0.4995], ["Ir", "4a", 0, 0.3308, 0.7514], ["Ir", "4a", 0, 0.4997, 0.5002]], "relaxed_in": "r²SCAN", "starting_structure": "a calculated one from the Alexandria database"}, "ground_state": {"method": "r²SCAN", "program": "our DFT code", "energy_above_hull_meV_per_atom": 57, "magnetic_order": "antiferromagnetic"}, "run_times": {"this_property": ["Our DFT code, r²SCAN single point with Bader charges (24 atoms, 320 k-points, spin-polarised): 3.3 min on 16 vCPUs (AMD EPYC)."]}}